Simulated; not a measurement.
{"formula": "Zr2Ni2P3", "space_group": "C2/m", "property": "Bader charges", "method": {"name": "r²SCAN, with Bader's analysis of the density", "program": "our DFT code", "known_error": "In our tests on over 100 crystals, our DFT code's and VASP's mean charges of an element differed by 0.01 e in the median, and by about 0.3 e at most, in perchlorates, where our DFT code's match a calculation with all the electrons."}, "notes": ["Sites are numbered by element in the order of the structure's list, and are given only where an element's atoms differ by 0.05 e or more.", "A Bader charge is not an oxidation state: in a salt it's usually smaller, and in an alloy it also counts how the atoms share the space.", "Our own script averages the atoms' charges, and gives any maximum of the density on a bond between two like atoms of a non-metal or metalloid to those atoms.", "Electrons between the atoms, as in an electride, count as an atom's unless the density has a maximum there."], "structure": {"cell": {"a": 13.453, "b": 3.659, "c": 10.34, "beta": 124.09}, "sites": [["Zr", "4i", 0.1023, 0, 0.4492], ["Zr", "4i", 0.2384, 0, 0.8471], ["Ni", "4i", 0.0902, 0, 0.164], ["Ni", "4i", 0.4516, 0, 0.1862], ["P", "4i", 0.1073, 0, 0.9634], ["P", "4i", 0.3374, 0, 0.6874], ["P", "4i", 0.4098, 0, 0.3643]], "relaxed_in": "r²SCAN", "starting_structure": "a calculated one from the Alexandria database"}, "values": {"mean_charges_e": {"Zr": 1.71, "Ni": 0.0, "P": -1.14}, "charges_of_unlike_sites_e": {"Ni1": 0.05, "Ni2": -0.05, "P1": -1.01, "P2": -1.16, "P3": -1.25}, "mean_basin_volumes_Å3": {"Zr": 13.2, "Ni": 11.7, "P": 18.6}}, "ground_state": {"method": "r²SCAN", "program": "our DFT code", "energy_above_hull_meV_per_atom": 30, "magnetic_order": "none"}, "run_times": {"this_property": ["Our DFT code, r²SCAN single point with Bader charges (14 atoms, 450 k-points): 25 s on 16 vCPUs (AMD EPYC)."]}}